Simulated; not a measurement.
{"formula": "Ba2Si", "space_group": "Fm-3m", "property": "relaxed structure and formation energy", "method": {"name": "r²SCAN", "program": "dft", "known_error": "On alloys and other crystals with few anions or none in our tests, it missed measured formation enthalpies by 0.05 eV per atom and volumes by 1.5% on average. Its competing phases and elements may have used any of our builds. Put on one zero, their energies agreed within 0.13 meV per atom in nine of ten, but about one magnetic run in fifty ended in another state."}, "notes": ["A learned potential took the relaxation's first steps, and DFT finished it. No distortion of lower symmetry was looked for, except any that an order of spins or orbitals brings, so the crystal may be unstable against one.", "The hull is built from a list of measured and predicted phases of these elements, in the same method. Most of those were relaxed by a learned potential and then loosely by DFT, which in a few left the potential's cell as it was.", "The formation energy is relative to bcc Ba and diamond Si."], "caution": "Some of these results are doubtful; see the notes after them.", "structure": {"cell": {"a": 7.991}, "sites": [["Ba", "8c", 0.25, 0.25, 0.25], ["Si", "4a", 0, 0, 0]], "relaxed_in": "r²SCAN", "before_relaxation": {"source": "a calculated one from the Open Quantum Materials Database", "space_group": "Fm-3m", "cell": {"a": 8.001}, "sites": [["Ba", "8c", 0.25, 0.25, 0.25], ["Si", "4a", 0, 0, 0]]}}, "values": {"formation_energy_eV_per_atom": -0.416, "energy_above_hull_meV_per_atom": 32, "cohesive_energy_eV_per_atom": 3.33, "band_gap_eV": 0.19, "gap_is_direct": true, "least_direct_gap_eV": 0.19, "density_g_per_cm3": 3.94, "volume_Å3_per_atom": 42.53, "magnetic_order": "none", "dimensions_of_bonding": 3, "is_polar": false, "nearest_neighbours_Å": {"Ba–Si": 3.46}, "neighbours": {"Ba": "4 Si at 3.46 Å and 6 Ba at 4.00 Å", "Si": "8 Ba at 3.46 Å [cube]"}, "lowest_mixture_of_other_formulas": [{"formula": "Ba5Si3", "space_group": "P4/ncc", "share_of_atoms": 0.889, "formation_energy_eV_per_atom": -0.457, "structure_is_from": "the Materials Project"}, {"formula": "Ba", "share_of_atoms": 0.111}], "energy_above_that_mixture_meV_per_atom": -10}, "measured": ["Measured on Ba2Si (Pnma): formation enthalpy -107 kJ/mol (powder, Knudsen effusion vapour pressures).", "Measured on Ba2Si (Pnma): formation enthalpy -0.371 eV/atom (powder, Knudsen effusion vapour pressures)."], "notes_on_the_results": {"notes": ["With a gap as narrow as this crystal's, r²SCAN can put the wrong valley lowest, as it does in Ge.", "The crystal lies 32 meV per atom above another structure of this formula, one from the Materials Project in space group Pnma. That structure has a formation energy of −0.448 eV per atom and 38.6 Å³ per atom, and is listed with 12 atoms in its primitive cell. On its own mesh of k-points, that structure's gap is 0.2 eV in r²SCAN (a full calculation, which looks between those k-points, may find it up to 1 eV narrower, or closed). The Materials Project or the COD lists a sample in that space group.", "The relaxed crystal is itself among the listed phases, one built by analogy with a form of Ca₂Si.", "No lower state came from starting with parallel or opposed spins.", "The band gap is direct, at X.", "In r²SCAN, a gap as narrow as this crystal's is often half the real one, or less."]}, "run_times": {"relaxation_and_ground_state": ["The learned potential PET-MAD, first guess at the structure, which DFT may not use (3 atoms): 15 s on 4 vCPUs (AMD EPYC).", "r²SCAN single point, 7 runs: from 5 s (3 atoms, 5×5×5 k-mesh, light settings) to 7 s (6 atoms, 64 k-points, spin-polarised, light settings) on 4 vCPUs, summing to 41 s.", "r²SCAN relaxation, 2 runs (3 atoms, 4 steps): 6 s (5×5×5 k-mesh) and 7 s (7×7×7 k-mesh) on 4 vCPUs (AMD EPYC).", "r²SCAN single point with band energies, 2 runs (3 atoms, 6×6×6 k-mesh): 6 s (bands at 4 k-points) and 8 s (bands at 46 k-points) on 4 vCPUs (Intel Xeon).", "Together these used 5.5 vCPU-minutes."]}}